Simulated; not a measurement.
{"formula": "Sc6Co5Ga", "space_group": "Immm", "property": "plasma frequency and Fermi velocity", "method": {"name": "r²SCAN", "program": "The DFT code and BoltzTraP2 26.3.1", "known_error": "In our tests on 28 metals, its plasma frequencies missed the measured ones by 13% in the median and were mostly too high, most of all in the magnets Fe and FeSn, at 1.7 and 2.6 times the measured."}, "notes": ["BoltzTraP2 interpolated the bands from 1178 irreducible k-points. The sums over the Fermi surface are at 300 K, without spin–orbit coupling. The plasma frequency is Drude's, unscreened. All electrons are taken to have one mean free path λ, which isn't calculated. Correlations that make electrons heavier are left out.", "These are the figures of the magnetic order that is given, and can change much with that order.", "The remaining notes are on the crystal's structure and ground state.", "r²SCAN puts the magnetic metals Cr, Fe and Co too low in energy beside many of their compounds, so one that has been made can seem unstable, most of all where that element is among its competing phases.", "r²SCAN can give a metal moments that are too large, or that the real one lacks, and can choose the wrong order."], "values": {"plasma_frequency_eV": 3.49, "rms_fermi_velocity_1e5_m_per_s": 4.37, "resistivity_times_mean_free_path_1e-16_ohm_m2": 19.8, "lowest_plasma_frequency_eV": 2.63, "highest_plasma_frequency_eV": 3.93, "resistivity_times_mean_free_path_along_best_axis_1e-16_ohm_m2": 15.7, "resistivity_times_mean_free_path_along_worst_axis_1e-16_ohm_m2": 36.5, "spin_polarisation_of_current_percent": 78}, "structure": {"cell": {"a": 4.508, "b": 6.43, "c": 13.508}, "sites": [["Sc", "4g", 0, 0.2339, 0], ["Sc", "8l", 0, 0.2576, 0.3282], ["Co", "2b", 0, 0.5, 0.5], ["Co", "4i", 0, 0, 0.1663], ["Co", "4j", 0.5, 0, 0.3376], ["Ga", "2c", 0.5, 0.5, 0]], "relaxed_in": "r²SCAN", "starting_structure": "a calculated one from the Alexandria database"}, "ground_state": {"method": "r²SCAN", "program": "dft", "energy_above_hull_meV_per_atom": 13, "magnetic_order": "ferromagnetic"}, "notes_on_the_results": {"notes": ["The plasma frequency is 3.93 eV along b, 3.77 along a and 2.63 along c, with a root mean square of 3.49.", "The resistivity times λ is 15.7 × 10⁻¹⁶ Ω m² along b, 16.6 along a and 36.5 along c, with a harmonic mean of 19.8.", "The mean plasma frequency is 3.30 eV for the majority spin and 1.15 eV for the minority spin, which add in squares. In these sums the two spins have 0.26 and 0.14 states per eV and atom, with root-mean-square velocities of 5.12 and 2.42 × 10⁵ m/s. With one relaxation time, the current's spin polarisation is 78%, in favour of the majority spin."]}, "run_times": {"this_property": ["r²SCAN single point with band energies, 9 runs (12 atoms, 576 k-points, spin-polarised): from 32 s (bands at 77 k-points) to 71 s (bands at 392 k-points) on 16 vCPUs (AMD EPYC), summing to 7.9 min.", "BoltzTraP2, band interpolation and Boltzmann transport, 4 runs (12 atoms, 12 bands): from 5 s (77 irreducible k-points) to 13 s (1,178 irreducible k-points) on 4 vCPUs (AMD EPYC), summing to 32 s.", "Together these used 2.1 vCPU-hours."]}}